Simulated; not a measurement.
{"formula": "TbFe4Al8", "space_group": "I4/mmm", "property": "magnetic moments under pressure", "method": {"name": "r²SCAN, from cells of slightly less and more volume with the shape and atoms relaxed, at 0 K", "program": "our DFT code", "known_error": "In our tests of r²SCAN on three strongly magnetic metals, the net moment's fall with pressure was within 12% of the measured one in two of them, but three times too small in YFe₂, and in 29 crystals whose d ln m/d ln V was 1 or more, another meta-GGA found no magnetic order in half, and typically differed by a factor of two in the rest; none of those tests used our PAW files with 4f in the core."}, "notes": ["The remaining notes are on the crystal's structure and ground state.", "Tb is calculated as trivalent, with its 4f electrons held in the core, so their moment and levels are left out. Its PAW file is pslibrary's, regenerated with an added f projector that was set by agreement with VASP.", "r²SCAN can give a metal moments that are too large, or that the real one lacks, and can choose the wrong order."], "structure": {"cell": {"a": 8.724, "c": 4.994}, "sites": [["Tb", "2a", 0, 0, 0], ["Fe", "8f", 0.25, 0.25, 0.25], ["Al", "8i", 0.3417, 0, 0], ["Al", "8j", 0.2776, 0.5, 0]], "relaxed_in": "r²SCAN", "starting_structure": "a calculated one from the Materials Project"}, "values": {"log_moment_slope_with_log_volume": 1.53, "hydrostatic_bulk_modulus_GPa": 118}, "ground_state": {"method": "r²SCAN", "program": "our DFT code", "energy_above_hull_meV_per_atom": 0, "magnetic_order_without_4f_moments": "ferromagnetic"}, "notes_on_the_results": {"notes": ["With 2% less and more volume (steps of 0.02 in ln V), and the shape and atoms relaxed, in the same magnetic order, the pressure changes by +2.48 and −2.24 GPa, which is a bulk modulus of 118 GPa. Each 1% of volume changes a by 0.33% and c by 0.34%.", "The integral of the spin density's size, which is 0.74 μB per atom, changes by −2.93% when squeezed and by +3.21% when stretched, so d ln m/d ln V is 1.53. The net moment changes by −0.201 and +0.213 μB per formula unit."]}, "run_times": {"this_property": ["Our DFT code, r²SCAN relaxation in a fixed cell, 5 runs (13 atoms, 500 k-points, spin-polarised): from 12 s (1 step) to 38 s (4 steps) on 16 vCPUs (AMD EPYC), summing to 1.8 min."]}}